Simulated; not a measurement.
{"formula": "NdGaO3", "space_group": "Pnma", "property": "sound speeds, the Debye temperature, and rough estimates of the thermal conductivity", "method": {"name": "Christoffel's equation for sound, starting from the crystal as relaxed in PBEsol", "program": "dft", "run_in": "PBEsol", "by_quantity": ["Debye temperature, longitudinal speed of sound, transverse speed of sound: PBEsol, from the elastic constants"], "in_general": "The elastic constants, from strained cells in the ground state's own method, give the speeds and the Debye temperature. Cahill's model gives the conductivity of a glass, and Slack's formula a rough one for the crystal, with no scattering calculated and the anharmonicity guessed from Poisson's ratio. In our test on 51 measured crystals, with r²SCAN's elastic constants, Slack's was typically off by a factor of 2.6, either way. The ground state's own program gives the stresses. Our own scripts fit the elastic constants to them, and apply the published formulas.", "caveats": ["Our PAW files hold the 4f electrons of Nd in the core, as those of a trivalent ion, so its 4f moments and levels are left out unless a method treats that shell by name."]}, "structure": {"cell": {"a": 5.53, "b": 7.703, "c": 5.411}, "sites": [["Nd", "4c", 0.0497, 0.25, 0.4876], ["Ga", "4a", 0, 0, 0], ["O", "4c", 0.4804, 0.25, 0.5839], ["O", "8d", 0.2089, 0.545, 0.7099]], "relaxed_in": "PBEsol", "starting_structure": "a measured one from the Crystallography Open Database"}, "values": {"longitudinal_sound_speed_of_a_polycrystal_in_km/s": 6.2, "shear_sound_speed_of_a_polycrystal_in_km/s": 3.3, "Debye_mean_of_the_sound_speeds_in_km/s": 3.68, "highest_sound_speed_in_any_direction_in_km/s": 6.48, "lowest_sound_speed_in_any_direction_in_km/s": 2.94, "acoustic_impedance_of_a_polycrystal_in_MRayl": 46.8, "Debye_temperature_from_the_elastic_constants_in_K": 485, "least_lattice_thermal_conductivity_at_300_K_by_Cahill's_model_in_W/(m_K)": 1.17, "lattice_thermal_conductivity_at_300_K_by_Slack's_formula_in_W/(m_K)": 6.0}, "notes_on_the_results": {"notes": ["Sound, from the elastic constants by the DFT code's PBEsol: in a polycrystal 6.20 km/s lengthwise and 3.30 in shear, from a bulk modulus of 180 GPa, a shear modulus of 82.4 GPa and a density of 7.55 g/cm³. Its acoustic impedance is 46.8 MRayl.", "The three waves' speeds in km/s are 5.58, 3.83 and 3.14 along a; 6.14, 3.83 and 3.58 along b; 6.34, 3.58 and 3.14 along c. Over all directions they range from 2.94 to 6.48.", "Debye temperature: 485 K, from a mean speed of 3.68 km/s, which is over the single crystal's directions and weights the slowest waves most.", "Cahill's model gives 1.17 W/(m K) at 300 K for the conductivity that its lattice would have as a glass, which is roughly the least that it could have.", "Slack's formula gives 6 W/(m K) at 300 K, for 20 atoms in the primitive cell and a Grüneisen parameter of 1.78, which is only guessed from Poisson's ratio, 0.30. No scattering of phonons was calculated."]}, "run_times": {"this_calculation": ["PBEsol relaxation in a fixed cell for the elastic constants, 7 runs (20 atoms, 90 k-points): from 9 s (2 steps) to 31 s (5 steps) on 16 vCPUs, summing to 2.2 min."]}}